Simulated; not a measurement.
{"formula": "YRuIrGa2", "space_group": "I-4m2", "property": "electric field gradients and quadrupole couplings", "method": {"name": "r²SCAN", "program": "dft", "known_error": "These runs use's own PAW data, which differ from the ground state's."}, "notes": ["The gradients are for atoms at rest. Vzz is the tensor's principal value of largest size. A coupling is the size of eQVzz/h, for the isotope's tabulated quadrupole moment Q (Stone, IAEA, INDC(NDS)-0833, 2021).", "Spin–orbit coupling is left out, which can move the gradients at and beside Ir. In our tests it moved some heavy elements' by next to nothing, and Bi's in Bi₂Se₃ by over half."], "caution": "Some of these results are doubtful; see the notes after them.", "structure": {"cell": {"a": 4.332, "c": 9.5}, "sites": [["Y", "2a", 0, 0, 0], ["Ru", "2c", 0, 0.5, 0.25], ["Ir", "2d", 0, 0.5, 0.75], ["Ga", "4e", 0, 0, 0.3683]], "relaxed_in": "r²SCAN", "starting_structure": "a calculated one from the Alexandria database"}, "values": {"sites": {"Y": {"Vzz_1e21_V_per_m2": -9.26, "asymmetry": 0.0}, "Ru": {"Vzz_1e21_V_per_m2": 8.34, "asymmetry": 0.0, "isotope": "101Ru", "quadrupole_coupling_size_MHz": 92.7, "highest_NQR_line_MHz": 27.8}, "Ir": {"Vzz_1e21_V_per_m2": 26.7, "asymmetry": 0.0, "Vzz_axis": "along c", "isotope": "191Ir", "quadrupole_coupling_size_MHz": 527, "highest_NQR_line_MHz": 263}, "Ga": {"Vzz_1e21_V_per_m2": 4.15, "asymmetry": 0.06, "isotope": "69Ga", "quadrupole_coupling_size_MHz": 17.2, "highest_NQR_line_MHz": 8.59}}}, "ground_state": {"method": "r²SCAN", "program": "dft", "energy_above_hull_meV_per_atom": 59, "magnetic_order": "none"}, "notes_on_the_results": {"notes": ["By Löwdin's projections in the DFT code, Ir's d orbitals hold 8.14 electrons, and dxy + dx²−y² − (dxz + dyz)/2 − dz² is −0.18, with z along the axis of Vzz. These counts move charge from anions to cations, so they compare only between sites with like neighbours, and to about 0.03 electron. A positive imbalance makes Vzz more positive, but uneven p orbitals, which aren't counted, often outweigh it.", "The gradient at Ir is less sure than the known error says.", "At Y, Ru and Ga, a coarser mesh of k-points may change the gradient by up to a quarter, or by 0.04 × 10²¹ V/m² where it is small."]}, "run_times": {"this_property": ["r²SCAN single point with electric field gradients (5 atoms, 4,500 k-points): 27 s on 4 vCPUs (Intel Xeon).", "r²SCAN single point with electric field gradients on a coarser k-mesh as a check (5 atoms, 2,025 k-points): 31 s on 4 vCPUs (Intel Xeon).", "r²SCAN single point (5 atoms, 972 k-points): 35 s on 4 vCPUs (Intel Xeon).", "Together these used 6.2 vCPU-minutes."]}}